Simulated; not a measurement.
{"formula": "ScCmGe2O7", "space_group": "C2", "property": "band gap", "method": {"name": "HSE06, without phonons or spin–orbit coupling, but for the values that name the coupling", "program": "dft", "known_error": "We have no test on such magnets, and in our tests on four magnetic dioxides of actinides HSE06 missed the measured gap by 0.3 eV on average."}, "notes": ["The least direct gap is taken within one spin.", "HSE06's band edges were sought on its k-mesh, at points where the ground state's bands lie at or near their edges, and where its own levels pointed to a narrower gap. So a place that symmetry doesn't fix is usually taken from those bands, and is only rough.", "That is with the moments along c, and is only an estimate, since a magnet's band edges may be other states in the two methods.", "Coordinates of k are in the reciprocal axes of the conventional cell.", "The remaining notes are on the crystal's structure and ground state.", "Nearly all the compounds of Cm from which the hull is built are copies of like elements' compounds, so a missing competing phase is likelier than usual.", "r²SCAN can choose the wrong magnetic order, or give one to a crystal that really has none."], "caution": "The crystal's structure or ground state is in some doubt; see the notes after the results.", "values": {"band_gap_eV": 4.95, "gap_type": "indirect, but nearly direct", "valence_top_at": "near k = (0.33, 0, −0.25)", "conduction_bottom_at": "Γ", "least_direct_gap_eV": 4.97, "least_direct_gap_at": "Γ", "band_gap_with_spin_orbit_eV": 4.35}, "structure": {"cell": {"a": 6.968, "b": 8.861, "c": 4.869, "beta": 100.6}, "sites": [["Sc", "2a", 0, 0, 0], ["Cm", "2a", 0, 0.3992, 0], ["Ge", "4c", 0.2255, 0.6829, 0.4196], ["O", "2b", 0, 0.6165, 0.5], ["O", "4c", 0.109, 0.1903, 0.2668], ["O", "4c", 0.2056, 0.8489, 0.2233], ["O", "4c", 0.2282, 0.0303, 0.7868]], "relaxed_in": "r²SCAN", "starting_structure": "a guess, made by putting other elements into another crystal's structure, with its cell estimated from like compounds, by learned potentials and a fit to DFT's volumes"}, "ground_state": {"method": "r²SCAN", "program": "dft", "energy_above_hull_meV_per_atom": 5, "band_gap_eV": 3.47, "band_gap_with_spin_orbit_eV": 2.86, "magnetic_order": "ferromagnetic", "kind_of_order_is_decided_in_this_method": false}, "notes_on_the_results": {"notes": ["Both edges belong to the majority spin.", "The gap with spin–orbit coupling is HSE06's, less the 0.60 eV that the coupling takes from the gap in r²SCAN on this structure.", "The remaining notes are on the crystal's structure and ground state.", "The magnetic order is undecided, since the lowest states are too close to rank with confidence.", "The gap depends on the order: in r²SCAN and on the same k-points, another state, with opposed spins and no net moment, has a gap that is 0.12 eV wider."]}, "run_times": {"this_property": ["HSE06 single point with band energies (11 atoms, 36 k-points, bands at 4 k-points, spin-polarised): 1.9 min on 16 vCPUs (Intel Xeon)."]}}